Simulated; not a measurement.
{"fragment": "CHCHCH", "formula": "C3H3", "face": "θ-CuAl₂(101)", "about": "Part of a network of reactions for the thermal atomic layer deposition of CuAl2 on itself. The slab was cut from the crystal at rev-vdW-DF2's lattice (a = 6.044, c = 4.870 Å), and is 6.3 Å thick, with its lowest 42% of atoms held and Al and Cu outermost. In rev-vdW-DF2 its surface energy is 20% above that of the lowest face that was tried, (001), at chemical potentials midway between those of the film's equilibria with its two neighbouring solids. In rev-vdW-DF2's tests of this slab with Cl, CO and an adatom, a finer k-mesh than the energies' moved an energy of adsorption by up to 0.03 eV (2.5%), a wider cell (where the site was the same) by 0.01 eV (1.1%), and more held layers by 0.11 eV (10.4%), where the percentages are of those energies' mean size. By rev-vdW-DF2's static energies this ending would take up more Al even at the film's Al-poor limit, so a lone fragment here binds to a face that would probably be partly covered. The film is taken to be this form of the crystal, though it may grow in another, or be amorphous.", "method": "Plane-wave PAW DFT. rev-vdW-DF2 made the structures and vibrations, from starts that learned potentials proposed, and r²SCAN+rVV10, optB88-vdW and RPBE are single points on those structures. optB88-vdW is close kin to rev-vdW-DF2, so their agreement shows little, and RPBE has no dispersion, so it binds large fragments too weakly. A star marks what is adsorbed. Each fragment is alone in its cell on a clean face, where a film that grows is crowded and rough. Energies are electronic, with no zero-point energy unless they say so. The slab is Al48Cu24, with its lowest 30 atoms held, in a cell of 1.41 nm² by 22.5 Å, with a dipole correction. Its k-mesh is 2×2 shifted for structures and 3×3 shifted for energies, which are extrapolated from a Gaussian smearing of 0.2 eV. Each energy had a search for lower electronic states. rev-vdW-DF2's also tested for a magnet, and the other methods have spin only where it found one. Free molecules and solids were relaxed in rev-vdW-DF2 too, in cells and meshes of their own, and each method has one cutoff for them and the slab. Atoms count as bonded within 1.22 times the sum of their covalent radii plus 0.1 Å, and hollows of different stacking aren't told apart. Wavenumbers are with the slab held still, so by the reduced mass the stretch of a bond to one of its atoms is too low, by up to about half where that atom is much the lighter.", "search": "The learned potential PET-MAD relaxed 112 starts, which were made by docking it at random sites. It then tried 64 changes to the lowest. Another learned potential relaxed 144 more starts. DFT relaxed 5 of the proposed structures.", "known_errors": ["Against 9 binding energies of H, O and small molecules on Ru, Rh and Ir, derived from measurements, the mean absolute error was 0.33 eV (29% of the mean size) in rev-vdW-DF2, 0.49 (43%) in r²SCAN+rVV10, 0.33 (29%) in optB88-vdW and 0.29 (25%) in RPBE. In rev-vdW-DF2, all of them were too strong. RPBE's error is mostly that of NH₃ and two alkanes, which it binds too weakly or not at all. In rev-vdW-DF2, 7 differences between them of over 0.2 eV (0.61 on average) were 25% off, and 100% had the right sign. So rev-vdW-DF2 missed our pass mark (0.2 eV and 25%, with differences under 50% off and 85% right in sign). Trends between faces are barely tested. No measured case had a halogen, a precursor or a large ligand, or was on Mo or a compound.", "A random 75 early fragments were searched again, about three times as hard and from another seed. In rev-vdW-DF2 that found a state over 0.1 eV lower (3% of a mean formation energy) in 6 of them, by at most 0.8 eV. The larger ones among them had had about 50 to 65 starts on PET-MAD, where later ones have 112."], "first_starts_that_became_something_else_on_PET-MAD": {"cyclo[CHCHCH]*": 7}, "formation_energy_eV": {"reaction": "3 CH4(g) → CHCHCH* + 4.5 H2(g)", "rev-vdW-DF2": 3.67, "r²SCAN+rVV10": 4.04, "optB88-vdW": 3.55, "RPBE": 4.52, "range": "0.97 eV, 25% of their mean size (0.49 eV without RPBE)", "signs": "agree"}, "in_rev-vdW-DF2": {"bonded": "C to 2 Al; C to 1 Al and 1 Cu", "bonds_to_the_slab_Å": {"C1–Al(s)": [2.02, 2.12], "C5–Al(s)": [2.0], "C5–Cu(s)": [2.11]}, "own_bonds_Å": {"C1–H2": 1.1, "C1–C3": 1.43, "C3–H4": 1.1, "C3–C5": 1.4, "C5–H6": 1.1}, "bader_charge_e": -1.93, "bader_charges_e": {"C1": -1.15, "H2": 0.01, "C3": -0.01, "H4": 0.02, "C5": -0.8, "H6": 0.01}, "work_function_eV": {"clean": 4.6, "with_it": 4.4}, "d_band_centre_of_the_bonded_atoms_when_clean_eV": -3.3, "largest_move_of_a_slab_atom_Å": 1.05, "wavenumbers_cm-1": "171 188 282 318 372 445 626 748 786 945 1008 1127 1216 1273 1384 2945 2967 2991", "poses_and_their_eV_above_it_on_the_structures_mesh": [["C to 2 Al; C to 1 Al and 1 Cu", 0.0], ["C to 1 Al and 1 Cu (×2)", 0.04], ["C to 1 Al and 1 Cu (×2); C to 1 Cu", 0.09], ["C to 2 Al and 1 Cu; C to 1 Cu; C to 1 Al and 1 Cu", 0.11], ["C to 2 Al; C to 1 Al and 1 Cu", 0.17]], "structure_Å": "C1 0.00 0.00 1.40; H2 -0.36 -0.76 2.11; C3 0.79 1.02 2.03; H4 0.99 0.86 3.10; C5 1.40 2.14 1.46; H6 2.03 2.70 2.17; Al(s) 1.09 -0.85 -0.21; Al(s) -1.44 0.38 0.02; Cu(s) 2.42 1.43 -0.24; Al(s) 0.72 3.32 -0.01"}, "notes_on_the_results": {"doubts": ["It moves an atom of the slab by 1.05 Å, so it doesn't simply lie on the face as that was cut."]}, "run_times": ["a search for a fragment's poses with the learned potential PET-MAD (78 atoms): 561 s on 16 vCPUs (Intel Xeon).", "relaxations with a learned potential, and not DFT (78 atoms): 14 s on one shared H100.", "rev-vdW-DF2 relaxation of a slab, 6 runs (72 to 78 atoms): 49 to 170 s each on 16 vCPUs (AMD EPYC, Intel Xeon).", "rev-vdW-DF2 single point on a slab, with a search for lower electronic states, 4 runs (72 to 78 atoms): 18 to 545 s each on 16 vCPUs (AMD EPYC, Intel Xeon).", "r²SCAN+rVV10 single point on a slab, with a search for lower electronic states, 2 runs (72 to 78 atoms): 145 to 152 s each on 16 vCPUs (AMD EPYC, Intel Xeon).", "optB88-vdW single point on a slab, with a search for lower electronic states, 2 runs (72 to 78 atoms): 28 to 42 s each on 16 vCPUs (AMD EPYC).", "RPBE single point on a slab, with a search for lower electronic states, 2 runs (72 to 78 atoms): 21 to 42 s each on 16 vCPUs (AMD EPYC).", "rev-vdW-DF2 force constants of an adsorbate by finite differences in the DFT code (78 atoms): 397 s on 16 vCPUs (AMD EPYC)."]}